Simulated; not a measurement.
{"formula": "Li4FeNbPo2O12", "space_group": "P1", "property": "relaxed structure and formation energy", "method": {"name": "r²SCAN", "program": "our DFT code", "known_error": "On oxides and halides in our tests, it missed measured formation enthalpies by 0.07 eV per atom and volumes by 1% on average."}, "notes": ["DFT took every step of the relaxation. No distortion of lower symmetry was looked for, except any that an order of spins or orbitals brings, so the crystal may be unstable against one.", "The values with spin–orbit coupling rest on a further run, with no atom moved and the spins started along c. All the others leave it out. In our tests on six compounds, our DFT code and VASP differed by 0.01 eV per atom on average in the coupling's effect on the formation energy.", "The hull is built from a list of measured and predicted phases of these elements, in the same method. Most of those were relaxed by a learned potential and then loosely by DFT, which in a few left the potential's cell as it was.", "In our tests the cohesive energies of 22 transition metals missed by 0.4 eV per atom on average, and a compound carries its elements' errors in proportion.", "Without spin–orbit coupling, which lowers free atoms of Tl, Pb, Bi and Po, the cohesive energy is too high.", "The density takes Po's mass number as 209.", "A label such as Li1 counts that element's sites, in the structure's order.", "Our list of phases has no other structure of this formula, so none was compared.", "Nearly all the compounds of Po from which the hull is built are copies of like elements' compounds, so a missing competing phase is likelier than usual.", "Polonium has no stable isotope, so this crystal is radioactive.", "r²SCAN can choose the wrong magnetic order, or give one to a crystal that really has none."], "caution": "Some of these results are doubtful; see the notes after them.", "structure": {"cell": {"a": 5.163, "b": 5.549, "c": 7.593, "alpha": 95.51, "beta": 89.83, "gamma": 90.04}, "sites": [["Li", "1a", 0, 0, 0], ["Li", "1a", 0.0031, 0.986, 0.5289], ["Li", "1a", 0.4952, 0.4461, 0.0078], ["Li", "1a", 0.4999, 0.3237, 0.5914], ["Fe", "1a", 0.9984, 0.4041, 0.8067], ["Nb", "1a", 0.4991, 0.8951, 0.2944], ["Po", "1a", 0.5038, 0.8839, 0.7969], ["Po", "1a", 0.9972, 0.4076, 0.308], ["O", "1a", 0.1292, 0.3718, 0.0566], ["O", "1a", 0.1815, 0.724, 0.3828], ["O", "1a", 0.1835, 0.0797, 0.7483], ["O", "1a", 0.3078, 0.1958, 0.3812], ["O", "1a", 0.3238, 0.555, 0.7539], ["O", "1a", 0.3589, 0.8825, 0.0598], ["O", "1a", 0.6379, 0.8991, 0.5436], ["O", "1a", 0.6626, 0.5744, 0.2354], ["O", "1a", 0.7002, 0.2008, 0.8683], ["O", "1a", 0.8179, 0.6993, 0.8789], ["O", "1a", 0.8094, 0.0715, 0.2397], ["O", "1a", 0.8687, 0.374, 0.5581]], "relaxed_in": "r²SCAN", "before_relaxation": {"source": "a guess, made by putting other elements into another crystal's structure, with its cell estimated from like compounds, by learned potentials and a fit to DFT's volumes", "space_group": "P1", "cell": {"a": 5.134, "b": 5.566, "c": 7.586, "alpha": 96.13, "beta": 90.01, "gamma": 90.01}, "sites": [["Li", "1a", 0, 0, 0], ["Li", "1a", 0.0038, 0.9674, 0.5409], ["Li", "1a", 0.4946, 0.4422, 0.0131], ["Li", "1a", 0.501, 0.3259, 0.5993], ["Fe", "1a", 0.9997, 0.4105, 0.809], ["Nb", "1a", 0.4991, 0.8837, 0.3036], ["Po", "1a", 0.5035, 0.8869, 0.8073], ["Po", "1a", 0.9985, 0.392, 0.3116], ["O", "1a", 0.1252, 0.3726, 0.0717], ["O", "1a", 0.1746, 0.6987, 0.3793], ["O", "1a", 0.2001, 0.0714, 0.7536], ["O", "1a", 0.2993, 0.1969, 0.382], ["O", "1a", 0.3328, 0.5736, 0.7582], ["O", "1a", 0.3688, 0.8789, 0.0559], ["O", "1a", 0.6286, 0.8917, 0.5618], ["O", "1a", 0.683, 0.5616, 0.2453], ["O", "1a", 0.6908, 0.1885, 0.871], ["O", "1a", 0.8034, 0.7086, 0.8822], ["O", "1a", 0.8192, 0.0748, 0.2494], ["O", "1a", 0.8737, 0.371, 0.5513]]}}, "values": {"formation_energy_eV_per_atom": -1.686, "energy_above_hull_meV_per_atom": 96, "cohesive_energy_eV_per_atom": 4.48, "band_gap_eV": 0.7, "density_g_per_cm3": 6.03, "volume_Å3_per_atom": 10.83, "magnetic_order": "antiferromagnetic", "kind_of_order_is_decided_in_this_method": true, "net_moment_μB_per_formula_unit": 0.0, "formation_energy_with_spin_orbit_eV_per_atom": -1.612, "band_gap_with_spin_orbit_eV": 0.72, "dimensions_of_bonding": 3, "is_polar": true, "nearest_neighbours_Å": {"Fe–O": 1.92, "Li–O": 1.92, "Nb–O": 1.92, "Po–O": 2.02}, "neighbours": {"Li1": "6 O at 2.03 to 2.21 Å [LiO₆ octahedron, angles 76 to 106°]", "Li2": "6 O (3 at 1.94 to 1.97 and 3 at 2.25 to 2.50 Å) [LiO₆ octahedron, uneven bonds, angles 73 to 118°]", "Li3 and Li4": "6 O (3 at 1.92 to 2.00 and 3 at 2.26 to 2.52 Å) [LiO₆ octahedron, uneven bonds, angles 70 to 118°]", "Fe": "6 O at 1.92 to 2.05 Å [FeO₆ octahedron, angles 84 to 96°]", "Nb": "6 O at 1.92 to 2.04 Å [NbO₆ octahedron, angles 84 to 95°]", "Po1 and Po2": "6 O at 2.02 to 2.13 Å [PoO₆ octahedron, angles 84 to 97°]", "O1": "2 Li at 1.98 and 2.17 Å, 1 Po at 2.02 Å and 1 Fe at 2.04 Å", "O2 and O8": "1 Li at 1.97 to 2.00 Å, 1 Po at 2.03 to 2.06 Å and 1 Nb at 1.98 to 2.04 Å", "O3 and O9": "3 Li (1 at 1.94 to 1.95, 1 at 2.21 and 1 at 2.49 to 2.50 Å), 1 Po at 2.03 to 2.06 Å and 1 Fe at 1.99 to 2.05 Å", "O4 and O7": "2 Li (1 at 1.95 to 1.96 and 1 at 2.31 to 2.46 Å), 1 Nb at 2.00 to 2.02 Å and 1 Po at 2.05 to 2.10 Å", "O5 and O12": "2 Li (1 at 1.92 to 1.94 and 1 at 2.25 to 2.26 Å), 1 Fe at 1.93 to 2.00 Å and 1 Po at 2.04 to 2.05 Å", "O6 and O11": "1 Nb at 1.92 to 1.94 Å, 2 Li (1 at 2.03 to 2.07 and 1 at 2.50 to 2.52 Å) and 1 Po at 2.12 to 2.13 Å", "O10": "1 Fe at 1.92 Å, 1 Po at 2.05 Å and 2 Li at 2.06 and 2.44 Å"}, "shortest_distances_of_other_pairs_Å": {"Li–Fe": 2.8, "Li–Po": 3.01, "Li–Nb": 3.12, "Li–Li": 3.17, "Fe–Po": 3.7, "Nb–Po": 3.74}, "lowest_mixture_of_other_formulas": [{"formula": "Li3FeO4", "space_group": "P2/c", "share_of_atoms": 0.4, "formation_energy_eV_per_atom": -1.885, "structure_is_by_analogy": true}, {"formula": "PoO2", "space_group": "Pbca", "share_of_atoms": 0.3, "formation_energy_eV_per_atom": -1.09, "structure_is_by_analogy": true}, {"formula": "LiNbO3", "space_group": "R3c", "share_of_atoms": 0.25, "formation_energy_eV_per_atom": -2.797, "structure_is_from": "the Materials Project"}, {"formula": "O2", "space_group": "C2/m", "share_of_atoms": 0.05, "formation_energy_eV_per_atom": -0.028, "structure_is_from": "the Materials Project"}], "energy_above_that_mixture_meV_per_atom": 96}, "notes_on_the_results": {"notes": ["Through its 6 O, each Li shares faces with 0 to 1 Fe and 0 to 1 Po, edges with 0 to 3 Li, 0 to 2 Fe, 0 to 2 Nb and 0 to 3 Po, and corners with 2 to 8 Li (Li–O–Li 118 to 150°), 0 to 1 Fe, 0 to 2 Nb and 0 to 3 Po. Through its 6 O, Fe shares a face with 1 Li, edges with 5 Li, and corners with 1 Li and 6 Po. Through its 6 O, Nb shares edges with 4 Li, and corners with 2 Li and 6 Po. Through its 6 O, Po1 shares faces with 2 Li, edges with 2 Li, and corners with 4 Li, 4 Fe and 2 Nb. Through its 6 O, Po2 shares a face with 1 Li, an edge with 1 Li, and corners with 5 Li, 2 Fe and 4 Nb.", "The formation energy is relative to bcc Li, ferromagnetic bcc Fe, bcc Nb, simple cubic Po and O₂ molecules.", "The PoO₂ in the mixture lies 73 meV per atom below a measured form, which is in space group Fm-3m (COD 1534201).", "The relaxed crystal is itself among the listed phases, one built by analogy with a form of Li₄FeNbTe₂O₁₂.", "Whether the band gap is direct is left open, since the calculated cell, of 40 atoms, is nearly 4 copies of a smaller one, whose bands it folds together.", "Spin–orbit coupling changes the gap by at most a third, and on average narrows the direct gaps by under a third of the least one, so the bands are taken not to be inverted by it. Its band edges weren't searched for again with spin–orbit coupling, so its gap with that may be too wide.", "Without a U, the gap in r²SCAN of a compound with moments on an open d shell can be several times too narrow."]}, "run_times": {"relaxation_and_ground_state": ["Our DFT code, r²SCAN single point, 13 runs (spin-polarised): from 27 s (20 atoms, 60 k-points, light settings) to 5.2 min (40 atoms, 100 k-points) on 16 vCPUs (Intel Xeon), summing to 16 min.", "Our DFT code, r²SCAN single point (20 atoms, 60 k-points, light settings): 58 s on 4 vCPUs (Intel Xeon).", "Our DFT code, r²SCAN relaxation, 3 runs (spin-polarised): from 2.8 min (20 atoms, 90 k-points, 2 steps) to 9.0 min (40 atoms, 48 k-points, 7 steps) on 16 vCPUs (Intel Xeon), summing to 19 min.", "Our DFT code, r²SCAN single point with band energies, 4 runs (40 atoms, spin-polarised): from 3.0 min (36 k-points, bands at 14 k-points) to 9.9 min (100 k-points, bands at 198 k-points) on 16 vCPUs (Intel Xeon), summing to 25 min.", "Our DFT code, r²SCAN+SOC single point with band energies (40 atoms, 36 k-points, bands at 14 k-points): 23 min on 16 vCPUs (Intel Xeon).", "Together these used 22 vCPU-hours."]}}